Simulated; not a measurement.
{"formula": "Sr2CuF6", "space_group": "Cmce", "property": "surface energy and band edges", "of": {"face": "(1 0 0)", "termination": "half a plane of Cu, with 2 F at 1.32 Å beneath it as cut"}, "method": {"name": "r²SCAN on a slab, with HSE06 for the band edges that are marked so", "program": "dft", "known_error": "Magnets with a gap are untested, and on ten faces of other crystals ionisation energies were on average 0.8 eV too low in r²SCAN and 0.4 eV off in HSE06, and up to 1.7 and 1.1 too low."}, "notes": ["The slab was started in the crystal's magnetic order, and no other was tried at the face.", "The band edges are the crystal's own, and leave out the face's states in the gap.", "The moments are sizes, for each element's outermost atoms, however deep those lie. Each is within a sphere whose radius is about 0.4 of its atom's shortest bond, so a change in that bond at the face changes the value by that alone.", "The cut leaves half of one plane on each side, and a face that ends in a whole plane can have very different values.", "The cut breaks 12.2 Cu–F (1.89 Å) bonds per nm², for the two new faces together.", "The slab's atoms weren't shaken in DFT, so any distortion that orders the orbitals at the face may have been missed. In our tests with a U on six faces whose ions have a choice of orbitals, shaking lowered two surface energies, by 12 and 23%.", "The slab is bare and stoichiometric. A learned potential (PET-OMat) chose its cut and starting positions, from which r²SCAN relaxed it, with its middle held. A reconstruction may have been missed.", "The remaining notes are on the crystal's structure and ground state.", "r²SCAN can choose the wrong magnetic order, or give one to a crystal that really has none."], "caution": "The crystal's structure or ground state is in some doubt; see the notes after the results.", "structure": {"cell": {"a": 16.4, "b": 5.72, "c": 5.717}, "sites": [["Sr", "8d", 0.3384, 0, 0], ["Cu", "4a", 0, 0, 0], ["F", "8e", 0.25, 0.2567, 0.25], ["F", "16g", 0.0805, 0.1666, 0.167]], "relaxed_in": "r²SCAN", "starting_structure": "a measured one from the Crystallography Open Database", "slab": {"atoms": 54, "thickness_A": 24.6, "surface_cell": {"a": 5.72, "b": 5.72, "gamma": 90.0}}}, "values": {"surface_energy_J_per_m2": 0.49, "ionisation_energy_eV": 7.88, "electron_affinity_eV": 5.3, "ionisation_energy_hse06_eV": 9.43, "electron_affinity_hse06_eV": 3.89, "gap_at_face_eV": 2.08, "filled_surface_states_above_valence_top_eV": 0.49, "tensile_surface_stress_averaged_over_directions_N_per_m": -1.5, "outer_atoms_move_out_from_slab_middle_A": {"Cu": -0.99}, "moment_within_spheres_of_topmost_atoms_μB": {"Cu": 0.73}, "their_moment_within_spheres_in_the_crystal_μB": {"Cu": 0.76}}, "ground_state": {"method": "r²SCAN", "program": "dft", "energy_above_hull_meV_per_atom": 2, "magnetic_order": "ferromagnetic", "kind_of_order_is_decided_in_this_method": false}, "notes_on_the_results": {"notes": ["Relaxing forms new Cu–F bonds of 1.87 Å in place of severed ones.", "The remaining notes are on the crystal's structure and ground state.", "Learned potentials relaxed some other structures of this formula and put them higher, and DFT didn't calculate them, so one may still be lower.", "The magnetic order is undecided, since the lowest states are too close to rank with confidence.", "Without a U, the gap in r²SCAN of a compound with moments on an open d shell can be several times too narrow."]}, "run_times": {"this_property": ["The learned potential PET-OMat, first guess at the structure, which DFT may not use (18 atoms): 9 s on 4 vCPUs (AMD EPYC).", "The learned potential PET-OMat, screening and relaxations of candidate slabs, 4 runs: from 1.8 min (at most 96 atoms, 1 face) to 8.7 min (at most 96 atoms, 13 faces) on 16 vCPUs (AMD EPYC), summing to 17 min.", "r²SCAN relaxation in a fixed cell, 6 runs (spin-polarised, cell with vacuum): from 23 s (54 atoms, 9 k-points, 2 steps) to 49 s (54 atoms, 6 k-points, 5 steps) on 16 vCPUs (AMD EPYC), summing to 3.5 min.", "r²SCAN single point, 9 runs (spin-polarised, cell with vacuum): from 15 s (36 atoms, 9 k-points) to 60 s (54 atoms, 12 k-points) on 16 vCPUs, summing to 5.8 min.", "r²SCAN single point, 3 runs (18 atoms, spin-polarised): from 24 s to 25 s (both of those: 60 k-points) on 4 vCPUs (AMD EPYC), summing to 74 s.", "r²SCAN single point with band energies, 3 runs (54 atoms, spin-polarised, cell with vacuum): from 1.7 min (16 k-points, bands at 28 k-points) to 2.8 min (12 k-points, bands at 29 k-points) on 16 vCPUs (AMD EPYC), summing to 6.2 min.", "r²SCAN single point with band energies (18 atoms, 36 k-points, bands at 1 k-point, spin-polarised): 18 s on 4 vCPUs (AMD EPYC).", "HSE06 single point with band energies (18 atoms, 36 k-points, bands at 2 k-points, spin-polarised): 38 s on 16 vCPUs (AMD EPYC).", "HSE06 single point, 3 runs (36 atoms, spin-polarised, cell with vacuum): from 2.0 min (6 k-points) to 2.3 min (9 k-points) on 16 vCPUs (AMD EPYC), summing to 6.5 min.", "Together these used 11 vCPU-hours.", "These runs were for 3 cuts of its faces together."]}}